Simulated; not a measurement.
{"formula": "V2AlC", "space_group": "P6_3/mmc", "property": "relaxed structure and ground state", "method": {"name": "AM05", "program": "VASP 6.6.1", "in_general": "The crystal is relaxed with density functional theory in VASP, a plane-wave PAW code, using AM05, a GGA functional, with spin. DFT starts from a learned potential's guess (PET-MAD or PET-OMat) where that lies near the starting structure, and from the starting structure too where the guess goes far. A few collinear magnetic orders are tried wherever a moment survives, and the relaxation keeps the starting symmetry unless such an order lowers it. All this is at 0 K, for perfectly ordered crystals, without zero-point energy, spin–orbit coupling, a Hubbard U or long-range dispersion forces. VASP gives the energies, forces and stresses, and our own optimiser moves the atoms and the cell, with the stress corrected for the finite cutoff."}, "structure": {"cell": {"a": 2.875, "c": 13.04}, "sites": [["V", "4f", "1/3", "2/3", 0.5849], ["Al", "2c", "1/3", "2/3", 0.25], ["C", "2a", 0, 0, 0]], "relaxed_in": "AM05", "starting_structure": "a calculated one from the Materials Project", "before_relaxation": {"space_group": "P6_3/mmc", "cell": {"a": 2.888, "c": 13.105}, "sites": [["V", "4f", "1/3", "2/3", 0.5864], ["Al", "2c", "1/3", "2/3", 0.25], ["C", "2a", 0, 0, 0]]}}, "values": {"volume_Å3_per_atom": 11.66, "density_g_per_cm3": 5.01, "band_gap_eV": 0.0, "magnetic_order": "none"}, "notes_on_the_results": {"notes": ["Relaxed V₂AlC: space group P6_3/mmc, 8 atoms in the primitive cell, 11.66 Å³ per atom, 5.01 g/cm³", "Neighbours: V has 3 C at 1.99 Å, 3 Al at 2.72 Å and 9 V (3 at 2.77 and 6 at 2.87 Å). Al has 6 V at 2.72 Å and 6 Al at 2.87 Å [anticuboctahedron]. C has 6 V at 1.99 Å [CV₆ octahedron].", "Elemental C couldn't be calculated in AM05, so there is no formation energy.", "Magnetism: no moments. No lower state came from starting with parallel or opposed spins.", "Band gap (AM05): none, so it is a metal. The density of states at the Fermi level, averaged over about 0.1 eV, is 0.57 per eV per atom."]}, "run_times": {"this_calculation": ["VASP, AM05 single point, 8 runs (8 atoms): from 22 s (432 k-points, light settings) to 47 s (363 k-points, spin-polarised, light settings) on 16 vCPUs, summing to 4.7 min.", "VASP, AM05 single point, 2 runs (16 atoms, 216 k-points, spin-polarised, light settings): 1.8 to 1.9 min each on 32 vCPUs (AMD EPYC).", "The learned potential PET-OMat, finite-difference Hessian to precondition DFT's relaxation, 2 runs (8 atoms): 10 s each on 4 vCPUs (AMD EPYC).", "VASP, AM05 relaxation, 2 runs (8 atoms): 82 s (300 k-points, 4 steps) and 1.9 min (588 k-points, 3 steps) on 16 vCPUs.", "VASP, AM05 single point with band energies (8 atoms, 588 k-points, bands at 111 k-points): 83 s on 16 vCPUs (Intel Xeon).", "Together these used 4.4 vCPU-hours."]}}